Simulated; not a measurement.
{"formula": "NaCaAlH6", "space_group": "F-43m", "property": "spin–orbit splittings at the band edges", "method": {"name": "r²SCAN with spin–orbit coupling", "program": "dft", "known_error": "In our tests on 11 semiconductors with no atom heavier than tellurium, r²SCAN's split-off energies were typically 5% under the measured ones (in Carrier and Wei, arXiv:cond-mat/0403409), while its gaps are usually too narrow, and its spin splittings have had only one test against measurement (Sakano et al., arXiv:1205.3005)."}, "notes": ["The bands, and so the gap, were made self-consistent with spin–orbit coupling, with no atom moved.", "The remaining notes are on the crystal's structure and ground state.", "The gap in r²SCAN is typically 20 to 30% too narrow, by our tests."], "structure": {"cell": {"a": 7.141}, "sites": [["Na", "4a", 0, 0, 0], ["Ca", "4b", 0.5, 0.5, 0.5], ["Al", "4c", 0.25, 0.25, 0.25], ["H", "24g", 0.0088, 0.25, 0.25]], "relaxed_in": "r²SCAN", "starting_structure": "a calculated one, made by putting other elements into a structure from the Materials Project or the Crystallography Open Database and relaxing it with the learned potential PET-OMat"}, "values": {"r²SCAN_gap_without_the_coupling_eV": 2.74, "r²SCAN_gap_with_the_coupling_eV": 2.74, "valence_top_at": "X", "conduction_bottom_at": "X", "valence_spin_splitting_meV": 0, "valence_spin_splitting_coefficient_α_eV_Å": "under 0.05", "conduction_spin_splitting_meV": 0, "conduction_spin_splitting_coefficient_α_eV_Å": "under 0.05"}, "ground_state": {"method": "r²SCAN", "program": "dft", "energy_above_hull_meV_per_atom": 20, "magnetic_order": "none"}, "notes_on_the_results": {"notes": ["Without the coupling, neither edge is a threefold level that lies clear of the other bands, so no split-off energy is given.", "Spins at the valence edge: the band's two branches lie within 1 meV of each other. Near X they have no splitting that is linear in k, or one with a coefficient under 0.05 eV Å.", "Spins at the conduction edge: the band's two branches lie within 1 meV of each other. Near X they have no splitting that is linear in k, or one with a coefficient under 0.05 eV Å."]}, "run_times": {"this_property": ["r²SCAN+SOC single point with band energies (9 atoms, 5×5×5 k-mesh, with a search for the band edges over many further k-points): 18 s on 16 vCPUs (Intel Xeon)."]}}